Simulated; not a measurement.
{"film": "porous organosilicate glass (SiCOH) with two methyl groups to three Si", "guest": "Pt", "method": "Plane-wave PAW DFT in our DFT code, at Γ, in fixed periodic cells with one added atom of the guest. Many starts were proposed by a learned potential, and r²SCAN found every structure here, with a cutoff of 330 eV, coarse grids and a held total spin. Energies are single points at those structures, with a free spin and the program's search for lower electronic states, in r²SCAN, r²SCAN+rVV10 and PBEsol at 570 eV, and in HSE06 and DD-PBE0 at 510 eV. (The cutoffs are smooth, and the program's warnings quote their upper ends, 10% higher.) Another method may prefer another site, spin or path than r²SCAN's. DD-PBE0 is PBE0 with 1/ε∞ of exact exchange, here 0.54. A full shell with a wide gap was tested for a magnetic state only in r²SCAN. There is no spin–orbit coupling, and no thermal or zero-point term. A cell's highest filled and lowest empty Kohn–Sham levels are given where they lie at the guest, shifted for its images, which can put them outside the gap.", "cells": "The film is modelled by 5 periodic cells, with no surface, which were chosen from 12 for a low energy and a wide gap. Each was built from chosen groups, with no dangling bond, by Wooten, Winer and Weaire's bond switching on our own rough springs, at a chosen 1.12 g/cm³ and around a pore about 1 nm wide, so its chemistry is assumed, and a deposited film has more defects. The learned potential PET-MAD-S 1.6 then relaxed each, with or without a brief anneal, and kept whichever of 50 or more local disturbances lowered it, and r²SCAN+rVV10 relaxed it to zero stress. This record uses 3 of them.", "check_against_measurements": "We found no measured energy of solution or charge level to check these against. Ten ions' bonds in silica, two silicate glasses and As₂Se₃ were a mean of 3.7% from those in X-ray absorption, and mostly too long, which missed our mark of 3%. The measured ions have compensating charges nearby, which these lack, and six are in a glass of another composition.", "known_errors": "Cells scatter by a median 0.14 eV, and in 10 trials another seed's first search moved the stablest energy by a mean of 0.15 eV (each about 6% of a typical one), and at worst by 0.65 eV. In cells four times as large, 9 energies at charge +1 moved by a mean of 0.02 eV (about 1%), 16 at +2 by 0.10 eV (2%), and 10 at higher charges by 0.25 eV (5%), and at worst by 0.53 eV. About a tenth of charged sites have a potential that is centred away from the guest, and can be further off. VASP's r²SCAN, at the same structures, differed from 21 energies of solution by a mean of 0.04 eV (1.5%). A search twice as hard found a site over 0.1 eV lower for 16 of 81 charges, and ended that much higher for 3. Real films have rarer and deeper sites, and other defects, than a few small cells do, and their density may differ.", "film_alone": {"atoms_in_a_cell": {"Si": 27, "C": 18, "O": 45, "H": 54}, "density_g_per_cm3": 1.29, "r²SCAN_permittivity_at_Γ_as_a_median_of_three_cells": {"static": 2.59, "optical": 1.85}, "gap_at_Γ_eV": {"r²SCAN": 6.39, "r²SCAN+rVV10": 6.26, "PBEsol": 5.65, "HSE06": 7.02, "DD-PBE0": 10.24}}, "definitions": "An energy of solution is that of moving one atom from its own crystal (fcc Pt, relaxed in each semilocal method on a dense mesh), or from the vacuum, to the lowest site found in a cell. Any electrons go to or from the middle of that method's gap. A real contact sets another Fermi level, and each eV higher adds the charge × 1 eV, so a negative energy needn't mean that the metal dissolves. A charge is the whole cell's, and needn't be the guest's oxidation state. Its images are corrected by Kumagai and Oba's scheme. Charges from −1 to +2 were tried. A learned potential relaxed over 100 starts in a cell, in its voids and its bonds, and at each charge r²SCAN relaxed the lowest few and some others. The guest replaces no atom, so a slow reaction with the film could end lower. A charge has values only if r²SCAN leaves no loose electron, hole or spin in the film in at least half of the cells, though the film's own bonds may take up or give a pair of electrons. A level under 0 or over the gap lies in a band. Two of the film's atoms count as bonded up to 0.33 Å over their covalent radii's sum, unless both are Si, Ge, B or P and they share two or more N, O or C neighbours. A bond is listed as broken or made only if their distance also changes by over 0.5 Å, and a metal's contacts with metals, Si or Ge aren't listed.", "stablest_charge_at_mid-gap": {"r²SCAN": "0", "r²SCAN+rVV10": "0", "PBEsol": "0", "HSE06": "0", "DD-PBE0": "0"}, "its_mean_energy_of_solution_eV": {"from_its_crystal": {"r²SCAN": 2.04, "r²SCAN+rVV10": 2.2, "PBEsol": 2.25}, "from_the_free_atom": {"r²SCAN": -3.63, "r²SCAN+rVV10": -3.91, "PBEsol": -4.17, "HSE06": -2.97, "DD-PBE0": -2.43}}, "references'_moments_μB": {"the_free_atom": 2.0}, "mean_charge_levels_over_the_valence_edge_eV": {"r²SCAN": {"+2/+1": 0.73, "+1/0": 1.21, "0/−1": 5.55}, "r²SCAN+rVV10": {"+2/+1": 0.79, "+1/0": 1.22, "0/−1": 5.58}, "PBEsol": {"+2/+1": 0.77, "+1/0": 0.87, "0/−1": 5.22}, "HSE06": {"+2/+1": 1.39, "+1/0": 1.89, "0/−1": 6.26}, "DD-PBE0": {"+2/+1": 3.28, "+1/0": 4.04, "0/−1": 8.52}}, "methods_agree_on": {"the_stablest_charge": true, "the_sign_from_its_crystal": true, "the_sign_from_the_free_atom": true}, "by_charge": {"−1": {"mean_from_its_crystal_eV": {"r²SCAN": 4.4, "r²SCAN+rVV10": 4.65, "PBEsol": 4.65}, "mean_from_the_free_atom_eV": {"r²SCAN": -1.27, "r²SCAN+rVV10": -1.46, "PBEsol": -1.77, "HSE06": -0.21, "DD-PBE0": 0.97}, "r²SCAN_lowest_sites": {"cell 1": {"from_its_crystal_eV": 4.39, "charge_correction_in_that_eV": 0.57, "film's_bonds_changed": {"broken": {"Si–C": 1}}, "neighbours_Å": "C 2.07, Si 2.22", "guest's_Bader_charge_e": -0.93, "cell's_moment_μB": 1.0, "guest's_Hirshfeld_moment_μB": 0.53, "highest_filled_level": {"over_the_film's_valence_edge_eV": 5.19, "share_on_the_guest": 0.43}, "lowest_empty_level": {"over_the_film's_valence_edge_eV": 6.5, "share_on_the_guest": 0.45}, "atoms_within_3.6_Å_of_the_guest_xyz": "C 1.96 -0.59 0.29; Si -1.74 -0.43 1.31; H -1.37 -1.37 -1.71; H 2.61 0.29 0.25; H 2.26 -1.29 -0.50; H 2.08 -1.08 1.26; H 1.59 1.41 2.36; H -0.83 2.92 -1.07; H 0.18 -3.22 -0.08; O -1.66 -1.94 2.00; O -1.86 0.56 2.66; O -3.33 -0.46 0.76"}, "cell 2": {"from_its_crystal_eV": 4.4, "charge_correction_in_that_eV": 0.56, "film's_bonds_changed": {"broken": {"Si–C": 1}}, "neighbours_Å": "C 2.07, Si 2.24", "guest's_Bader_charge_e": -0.92, "cell's_moment_μB": 1.0, "guest's_Hirshfeld_moment_μB": 0.54, "highest_filled_level": {"over_the_film's_valence_edge_eV": 5.18, "share_on_the_guest": 0.44}, "lowest_empty_level": {"over_the_film's_valence_edge_eV": 6.51, "share_on_the_guest": 0.47}, "atoms_within_3.6_Å_of_the_guest_xyz": "C -0.24 1.17 -1.69; Si -1.26 -1.69 0.74; H 1.22 -1.61 -1.52; H 0.75 1.61 -1.91; H -0.54 0.57 -2.55; H -0.95 1.99 -1.55; H 1.12 2.60 0.40; H -2.52 -0.37 -1.80; O -2.79 -1.18 1.15; O -1.56 -2.87 -0.41; O -0.87 -2.67 2.03"}, "cell 3": {"from_its_crystal_eV": 4.4, "charge_correction_in_that_eV": 0.56, "film's_bonds_changed": {"broken": {"Si–C": 1}}, "neighbours_Å": "C 2.06, Si 2.21", "guest's_Bader_charge_e": -0.93, "cell's_moment_μB": 1.0, "guest's_Hirshfeld_moment_μB": 0.53, "highest_filled_level": {"over_the_film's_valence_edge_eV": 5.25, "share_on_the_guest": 0.44}, "lowest_empty_level": {"over_the_film's_valence_edge_eV": 6.57, "share_on_the_guest": 0.46}, "atoms_within_3.6_Å_of_the_guest_xyz": "C -1.23 1.58 -0.51; Si -0.11 -2.12 -0.64; H -0.79 2.45 0.00; H -2.25 1.43 -0.14; H -1.19 -0.77 2.27; H -1.25 1.77 -1.58; O -0.48 -2.28 -2.27; O -1.29 -3.05 0.09; H 2.91 -0.42 -1.56; H -2.98 -0.88 -1.22; H 1.09 2.27 -2.27; O 1.23 -3.15 -0.54"}}}, "0": {"mean_from_its_crystal_eV": {"r²SCAN": 2.04, "r²SCAN+rVV10": 2.2, "PBEsol": 2.25}, "mean_from_the_free_atom_eV": {"r²SCAN": -3.63, "r²SCAN+rVV10": -3.91, "PBEsol": -4.17, "HSE06": -2.97, "DD-PBE0": -2.43}, "r²SCAN_lowest_sites": {"cell 1": {"from_its_crystal_eV": 2.02, "film's_bonds_changed": {"broken": {"Si–C": 1}}, "neighbours_Å": "C 2.00, Si 2.21, O 2.39, O 2.52", "guest's_Bader_charge_e": -0.56, "cell's_moment_μB": 0, "highest_filled_level": {"over_the_film's_valence_edge_eV": 2.23, "share_on_the_guest": 0.86}, "atoms_within_3.6_Å_of_the_guest_xyz": "C -1.29 0.65 1.39; Si -0.78 1.63 -1.27; O 1.64 -1.24 -1.22; O 0.92 -2.07 1.10; H -1.81 -0.25 1.76; H -0.70 1.09 2.20; H -2.05 1.37 1.08; Si 1.38 -2.64 -0.37; O 0.02 1.67 -2.72; O -0.64 3.12 -0.61; O -2.34 1.49 -1.75; H -0.86 -3.12 -1.20"}, "cell 2": {"from_its_crystal_eV": 2.0, "film's_bonds_changed": {"broken": {"Si–C": 1}}, "neighbours_Å": "C 1.99, Si 2.21, O 2.30", "guest's_Bader_charge_e": -0.55, "cell's_moment_μB": 0, "highest_filled_level": {"over_the_film's_valence_edge_eV": 2.07, "share_on_the_guest": 0.81}, "lowest_empty_level": {"over_the_film's_valence_edge_eV": 5.93, "share_on_the_guest": 0.38}, "atoms_within_3.6_Å_of_the_guest_xyz": "C -0.06 -1.20 1.59; Si -1.75 -0.91 -0.98; O 0.19 1.36 -1.85; H 0.62 -0.77 2.34; H 2.22 -1.18 -0.35; H 0.31 -2.20 1.33; H -1.05 -1.30 2.04; O -2.08 0.11 -2.25; O -1.46 -2.38 -1.59; O -3.12 -1.03 -0.12; O 2.56 1.92 -0.95; Si -1.19 1.33 -2.82; Si 1.72 1.69 -2.31; C 3.16 -1.69 -0.08"}, "cell 3": {"from_its_crystal_eV": 2.1, "film's_bonds_changed": {"broken": {"Si–C": 1}}, "neighbours_Å": "C 1.99, Si 2.19, O 2.32, O 2.60", "guest's_Bader_charge_e": -0.56, "cell's_moment_μB": 0, "highest_filled_level": {"over_the_film's_valence_edge_eV": 2.24, "share_on_the_guest": 0.84}, "atoms_within_3.6_Å_of_the_guest_xyz": "C -0.35 1.09 1.63; Si -1.83 -1.19 0.24; O 0.42 -1.05 -2.02; H 0.58 1.62 1.83; H -1.14 1.82 1.44; O 2.31 0.43 -1.11; H -0.61 0.51 2.52; O -1.92 -1.98 -1.22; Si 1.91 -0.47 -2.41; Si -1.11 -1.46 -2.53; O -1.79 -2.34 1.39; O -3.23 -0.37 0.43; H -2.20 0.73 -2.59; O 3.37 0.08 1.24"}}}, "+1": {"mean_from_its_crystal_eV": {"r²SCAN": 4.03, "r²SCAN+rVV10": 4.11, "PBEsol": 4.21}, "mean_from_the_free_atom_eV": {"r²SCAN": -1.64, "r²SCAN+rVV10": -2.0, "PBEsol": -2.21, "HSE06": -1.35, "DD-PBE0": -1.35}, "r²SCAN_lowest_sites": {"cell 1": {"from_its_crystal_eV": 4.0, "charge_correction_in_that_eV": 0.5, "film's_bonds_changed": {"broken": {"Si–C": 1}}, "neighbours_Å": "C 2.01, Si 2.30, O 2.32, O 2.39", "guest's_Bader_charge_e": -0.03, "cell's_moment_μB": 1.0, "guest's_Hirshfeld_moment_μB": 0.74, "highest_filled_level": {"over_the_film's_valence_edge_eV": -0.6, "share_on_the_guest": 0.53}, "lowest_empty_level": {"over_the_film's_valence_edge_eV": 1.27, "share_on_the_guest": 0.69}, "atoms_within_3.6_Å_of_the_guest_xyz": "C -0.35 0.80 1.81; Si 0.30 2.01 -1.07; O -2.15 0.00 -0.89; O 0.57 -0.91 -2.13; H -0.76 -0.01 2.42; H 0.60 1.14 2.23; H -1.05 1.64 1.77; H -1.23 -2.42 0.88; Si 1.89 0.06 -2.40; O 1.33 1.59 -2.26; O -1.19 2.32 -1.62; O 2.95 -0.22 -1.23; Si -2.57 -1.61 -1.04; O 0.82 3.24 -0.22; Si -2.60 1.50 -1.50; C -2.28 -2.44 0.58; O -1.63 -2.26 -2.19"}, "cell 2": {"from_its_crystal_eV": 3.98, "charge_correction_in_that_eV": 0.48, "film's_bonds_changed": {"broken": {"Si–C": 1}}, "neighbours_Å": "C 2.02, Si 2.31, O 2.32, O 2.51, O 2.54", "guest's_Bader_charge_e": 0.03, "cell's_moment_μB": 1.0, "guest's_Hirshfeld_moment_μB": 0.77, "lowest_empty_level": {"over_the_film's_valence_edge_eV": 0.51, "share_on_the_guest": 0.73}, "atoms_within_3.6_Å_of_the_guest_xyz": "C -0.25 1.00 -1.74; Si -1.85 -1.28 -0.50; O 0.42 -1.42 1.79; O -0.48 2.05 1.36; O 1.92 1.51 0.67; H 0.67 1.55 -1.92; H -0.42 0.29 -2.55; H -1.09 1.69 -1.68; O -1.77 -2.38 0.70; Si 0.98 2.81 1.07; Si -0.92 -2.37 2.08; O -3.23 -0.45 -0.46; O -1.76 -2.02 -1.93; O 2.89 -0.58 1.88; Si 1.74 -1.23 2.80; O -3.00 1.29 1.46"}, "cell 3": {"from_its_crystal_eV": 4.12, "charge_correction_in_that_eV": 0.48, "film's_bonds_changed": {"broken": {"Si–C": 1}}, "neighbours_Å": "C 1.99, O 2.14, Si 2.28, O 2.54", "guest's_Bader_charge_e": -0.04, "cell's_moment_μB": 1.0, "guest's_Hirshfeld_moment_μB": 0.72, "highest_filled_level": {"over_the_film's_valence_edge_eV": -1.1, "share_on_the_guest": 0.37}, "lowest_empty_level": {"over_the_film's_valence_edge_eV": 0.54, "share_on_the_guest": 0.66}, "atoms_within_3.6_Å_of_the_guest_xyz": "C -0.53 1.36 1.35; O 0.18 -0.59 -2.05; Si -2.00 -1.09 0.16; H -0.44 0.80 2.30; H 0.21 2.16 1.30; O 2.17 0.63 -1.17; H -1.53 1.75 1.24; O -2.03 -1.77 -1.32; Si 1.75 -0.19 -2.51; O -1.92 -2.22 1.30; Si -1.25 -1.29 -2.67; O -3.26 -0.12 0.36; O 3.20 0.31 1.15"}}}, "+2": {"mean_from_its_crystal_eV": {"r²SCAN": 6.5, "r²SCAN+rVV10": 6.45, "PBEsol": 6.26}, "mean_from_the_free_atom_eV": {"r²SCAN": 0.83, "r²SCAN+rVV10": 0.34, "PBEsol": -0.15, "HSE06": 0.77, "DD-PBE0": 0.49}, "r²SCAN_lowest_sites": {"cell 1": {"from_its_crystal_eV": 6.96, "charge_correction_in_that_eV": 2.02, "film's_bonds_changed": {"broken": {"Si–C": 1, "C–H": 1}, "made": {"C–O": 1}}, "neighbours_Å": "H 1.53, C 2.01, O 2.22, O 2.25, Si 2.31", "guest's_Bader_charge_e": 0.06, "cell's_moment_μB": 0, "lowest_empty_level": {"over_the_film's_valence_edge_eV": 1.89, "share_on_the_guest": 0.4}, "atoms_within_3.6_Å_of_the_guest_xyz": "H -1.45 -0.48 -0.12; C -0.62 1.69 0.90; O 0.74 -1.73 -1.18; O 2.06 -0.01 0.89; Si -1.39 1.20 -1.40; H 0.22 2.35 1.11; H -1.25 1.53 1.77; O -1.50 2.37 -0.14; O 0.13 -2.75 1.11; Si 1.82 -1.18 -2.33; O -0.58 1.83 -2.61; Si 0.45 -3.21 -0.41; O 2.94 -0.36 -1.52; Si 2.11 -0.04 2.58; O 0.99 -0.15 -3.26; O 1.11 -1.22 3.01; O -2.83 0.69 -1.85; Si 3.50 -0.31 0.01"}, "cell 2": {"from_its_crystal_eV": 5.48, "charge_correction_in_that_eV": 1.71, "film's_bonds_changed": {"broken": {"Si–C": 2}, "made": {"Si–O": 1}}, "neighbours_Å": "C 2.00, C 2.01, Si 2.30, O 2.33", "guest's_Bader_charge_e": -0.05, "cell's_moment_μB": 0, "lowest_empty_level": {"over_the_film's_valence_edge_eV": 1.62, "share_on_the_guest": 0.43}, "atoms_within_3.6_Å_of_the_guest_xyz": "C -0.18 -1.23 1.56; C 0.99 -1.38 -1.07; Si -2.08 -0.47 -0.87; O 0.21 1.58 -1.69; H 2.04 -1.16 -0.84; H 0.80 -1.26 2.06; H -0.93 -0.81 2.24; H 0.75 -1.21 -2.12; H 0.71 -2.38 -0.76; H -0.48 -2.24 1.29; O -2.30 0.89 -1.72; O -1.93 -1.79 -1.78; O -3.25 -0.66 0.20; Si -1.29 2.01 -2.36; Si 1.63 1.99 -2.44"}, "cell 3": {"from_its_crystal_eV": 7.05, "charge_correction_in_that_eV": 1.62, "film's_bonds_changed": {"broken": {"Si–C": 1, "C–H": 1}, "made": {"Si–O": 1}}, "neighbours_Å": "H 1.51, C 2.00, C 2.05, O 2.31, O 2.44", "guest's_Bader_charge_e": 0.57, "cell's_moment_μB": 0, "lowest_empty_level": {"over_the_film's_valence_edge_eV": 2.0, "share_on_the_guest": 0.39}, "atoms_within_3.6_Å_of_the_guest_xyz": "H -0.93 -0.95 0.72; C 1.39 -1.42 0.22; C 0.30 0.80 1.86; O -1.52 1.73 0.20; O 1.41 1.47 -1.33; H 2.15 -1.26 -0.55; H 0.91 -2.40 0.12; H 1.84 -1.36 1.21; H 1.37 0.81 2.06; H -0.22 0.21 2.62; Si -0.49 2.39 1.32; O -0.14 0.09 -2.82; Si 1.36 0.73 -2.81; O 0.63 3.24 0.48; O -2.50 0.98 -2.06; Si 1.24 3.11 -1.02; Si -2.70 2.10 -0.91"}}}}, "run_times": ["the guest's starting places, by geometry alone, 3 runs: 15 to 16 s each on 4 vCPUs (AMD EPYC 9755).", "relaxations with a learned potential, and not DFT, 24 runs (145 atoms): 8 to 41 s each on one shared H100.", "relaxations at each charge, in r²SCAN at the searches' cutoff, in our DFT code, 3 runs (145 atoms): 176 to 242 s each on one H100.", "single points in r²SCAN, then r²SCAN+rVV10, then PBEsol, with the search for lower states, in our DFT code, 15 runs (144 to 145 atoms): 53 to 371 s each on 8 vCPUs (AMD EPYC, AMD EPYC 9755).", "single points in HSE06, then DD-PBE0, with the search for lower states, in our DFT code, 3 runs (144 atoms): 16 to 21 s each on one H200.", "single points in HSE06, then DD-PBE0, with the search for lower states, in our DFT code, 12 runs (145 atoms): 32 to 40 s each on one H100.", "relaxations of the film with the guest taken out, in r²SCAN at the searches' cutoff, in our DFT code, 3 runs (144 atoms): 587 to 923 s each on 4 vCPUs (AMD EPYC 9755).", "single points in r²SCAN, with the search for lower states, in our DFT code, 3 runs (144 atoms): 61 to 128 s each on 8 vCPUs (AMD EPYC 9755).", "relaxations at each charge, in r²SCAN at the searches' cutoff, in our DFT code (145 atoms): 1,845 s on 4 vCPUs (AMD EPYC 9755).", "the free atom in r²SCAN, in our DFT code (1 atoms): 597 s on 8 vCPUs (Intel Xeon).", "the free atom in r²SCAN+rVV10, in our DFT code (1 atoms): 1,055 s on 8 vCPUs (Intel Xeon).", "the free atom in PBEsol, in our DFT code (1 atoms): 42 s on 8 vCPUs (AMD EPYC).", "the free atom in HSE06, in our DFT code (1 atoms): 280 s on 8 vCPUs (Intel Xeon).", "the free atom in DD-PBE0, in our DFT code (1 atoms): 278 s on 8 vCPUs (AMD EPYC 9755).", "the guest's own crystal, relaxed in r²SCAN, in our DFT code (1 atoms): 18 s on 8 vCPUs (Intel Xeon).", "the guest's own crystal, relaxed in r²SCAN+rVV10, in our DFT code (1 atoms): 19 s on 8 vCPUs (Intel Xeon).", "the guest's own crystal, relaxed in PBEsol, in our DFT code (1 atoms): 13 s on 8 vCPUs (Intel Xeon)."]}